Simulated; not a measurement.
{"material": "amorphous SiO₂/largely crystalline HfO₂ with an oxide layer of 75% Tc and 25% B", "family": "dipole layers between amorphous silica and largely crystalline hafnia", "design": {"dopant": "B", "codopant": "Tc", "share": 75}, "added_cations_1e14_per_cm2": {"B": 1.81, "Tc": 5.44}, "method": "Learned potentials made this structure. NEP89 quenched the two films, and PET-MAD relaxed them, and then, with every mass set to 25 u, melted the middle of the stack at 5000 K, held it at 3200 K for 4.5 ps, cooled it to 1400 K in 9 ps and then to 100 K, and relaxed it. r²SCAN at 500 eV (PAW, Γ point, dipole correction) then relaxed it for up to 12 steps, towards 0.12 eV/Å. Atoms tagged 0 stayed where the potentials put them, and those tagged 2 moved as one body. The undoped stacks' and crystalline oxides' values were calculated beforehand in the DFT code, with the same PAW files. A threshold shift is the vacuum step of a blank, which is the same stack with a layer of HfO₂, less this stack's. In trials with Tc alone, no chain of bonds joined the silica to the hafnia in 8 of 11 cells. The shift of such a cell is that of two separate faces with the oxide between them, and not of a bonded gate stack.", "check_against_measurements": "This method missed its check: for six elements, differences between mean shifts were 0.32 V off, where 0.25 was allowed and predicting no change gives 0.44. That supports a large change's direction, and not its size. The other quantities are unchecked. No measured shift was compared for B. No measured shift was compared for Tc.", "limits": "There is no silicon channel, gate metal or fixed charge, and the layer was put at the interface by hand. The potentials have no explicit long-range electrostatics. PET-MAD's energies favour large dipoles more than r²SCAN's do, so it probably exaggerates differences between layers. The slab's free faces can set its gap. The melt's height is fixed by an assumed volume for each oxide, which the added thickness mostly repeats.", "note": "This is one small glass. Its step scatters from glass to glass by 0.6 to 1.2 V, depending on the layer, so only the mean of many is a prediction. A state's shares are as the DFT code divides it among the atoms, and another division would give other shares.", "zero_of_the_shifts": "The blank only adds HfO₂ to HfO₂, which should shift nothing, yet its vacuum step lies 0.26 ± 0.05 V from that of the stack with no layer, for an unknown cause. So the zero of these shifts is unsure by about that much, and those from the blank were mostly more negative than the measured ones.", "left_out_of_the_mean_because": "the gap was under 0.2 eV", "r2SCAN": {"vacuum_step_hafnia_less_silica_eV": -2.691, "slab_gap_eV": 0.005, "highest_filled_state_shares": {"O": 0.91, "Si": 0.04, "Hf": 0.0, "Tc": 0.06, "B": 0.0}, "lowest_empty_state_shares": {"O": 0.46, "Si": 0.0, "Hf": 0.02, "Tc": 0.51, "B": 0.0}, "threshold_shift_V": 1.102, "largest_force_left_eV_per_angstrom": 0.118, "dopants": {"B": {"effective_coordination_number": 2.98, "oxygen_bond_angstrom": 1.366, "share_of_its_oxygens_on_Si": 0.5, "share_of_its_oxygens_on_Hf": 0.33}, "Tc": {"effective_coordination_number": 3.85, "oxygen_bond_angstrom": 1.73, "share_of_its_oxygens_on_Si": 0.0, "share_of_its_oxygens_on_Hf": 0.38}}, "Si_O_Si_bridges": 46, "oxygens_on_one_Si": 4, "O_O_bonds": 0}, "structure_from_the_learned_potentials": {"cell_angstrom": [10.5, 10.5, 31.0], "elements": "O Si O O Si O O O O O O O Si Si O O Si Si O O Si O O O O O O Si Si O Si Si O Si Si Si O Si O O O Si Si O O O O O Si Si O O Si Si O O O O O O Si O O O O Si O O O O Si O O O O Hf O O Hf O O O O O O O Hf O O O O O O Hf O O O O Hf O O O Hf Hf O O Hf Hf O O O O O O O O Hf O Hf O Hf Hf O Hf O Hf O Hf O Hf Hf O Hf O O Hf O Hf Hf O O Hf O Hf Tc Tc O O O O O O O O O O O O O O B Tc O O O O O Tc B O O Tc O O O Tc", "tags": "11101010001001110000010010011111101100010101111100010010000101001011001012222211221111222121212211221211112221111112122212222121211121212221121111111111111111111111111111111111", "positions_angstrom": [[2.233, 5.196, 9.956], [1.95, 8.099, 11.688], [9.679, 2.231, 11.287], [10.174, 3.996, 5.022], [5.781, 1.413, 11.604], [6.128, 1.006, 5.5], [5.637, 1.414, 9.987], [4.032, 7.667, 8.123], [0.287, 7.834, 7.338], [8.171, 8.088, 7.687], [5.204, 0.033, 12.246], [9.475, 1.37, 5.413], [5.433, 10.312, 6.394], [2.692, 3.843, 9.101], [9.871, 8.51, 9.644], [8.897, 10.101, 11.402], [9.619, 8.668, 8.087], [2.504, 10.096, 6.656], [2.319, 4.42, 5.4], [2.261, 8.677, 5.853], [0.765, 8.012, 5.793], [6.971, 6.999, 9.787], [1.303, 0.606, 6.282], [10.314, 9.224, 5.182], [9.272, 7.331, 11.854], [5.412, 8.695, 6.076], [7.575, 3.194, 5.324], [2.059, 5.154, 11.58], [4.591, 9.162, 11.661], [3.844, 3.275, 10.104], [6.263, 6.548, 11.186], [8.546, 1.126, 10.973], [10.07, 4.226, 9.656], [4.936, 7.294, 6.819], [4.512, 3.98, 11.389], [10.084, 3.791, 11.197], [6.409, 2.52, 7.626], [6.594, 1.3, 8.687], [6.242, 6.45, 7.266], [1.55, 2.789, 8.784], [8.523, 5.543, 8.246], [9.742, 8.744, 11.229], [10.264, 0.127, 6.067], [8.072, 1.185, 9.396], [1.019, 3.96, 11.905], [3.196, 8.824, 12.419], [5.487, 5.171, 10.869], [5.458, 7.808, 11.781], [9.132, 2.937, 5.73], [0.816, 5.0, 5.654], [6.099, 10.469, 7.877], [2.252, 7.977, 10.094], [6.217, 2.586, 6.001], [9.75, 4.507, 8.119], [1.625, 6.592, 12.173], [9.269, 3.171, 7.334], [0.504, 5.069, 7.252], [4.152, 6.164, 5.942], [0.719, 6.55, 5.09], [4.375, 9.418, 10.076], [3.755, 4.588, 6.173], [3.433, 4.737, 12.327], [2.544, 9.824, 8.248], [3.454, 4.271, 7.737], [0.668, 9.039, 11.917], [7.463, 6.754, 8.259], [5.148, 2.759, 12.23], [7.341, 1.512, 11.964], [3.888, 0.28, 6.253], [4.923, 3.544, 5.674], [3.297, 8.704, 9.117], [9.679, 10.195, 7.53], [1.148, 2.468, 20.344], [2.706, 2.402, 23.958], [10.481, 2.394, 24.153], [4.11, 7.643, 24.448], [2.739, 0.645, 25.909], [7.99, 0.645, 25.91], [10.466, 4.099, 20.806], [0.782, 8.037, 18.797], [10.474, 5.89, 24.157], [7.984, 4.144, 25.924], [1.344, 4.145, 22.262], [4.135, 2.418, 20.495], [3.919, 5.995, 20.368], [9.393, 3.547, 18.052], [9.357, 4.14, 24.449], [2.734, 4.142, 25.919], [0.3, 0.639, 25.968], [6.814, 1.757, 19.931], [2.698, 5.888, 23.961], [8.328, 0.424, 15.576], [7.948, 5.888, 23.963], [7.714, 5.882, 21.82], [7.957, 2.404, 23.963], [10.481, 9.388, 24.149], [6.967, 6.024, 17.231], [3.784, 7.652, 22.336], [1.448, 2.393, 25.541], [7.987, 7.641, 25.914], [1.287, 0.634, 22.1], [5.546, 7.648, 25.978], [5.117, 7.735, 20.724], [10.438, 0.722, 20.601], [1.486, 10.062, 19.798], [9.072, 7.531, 22.244], [4.11, 4.144, 24.448], [6.699, 2.396, 25.545], [5.227, 9.393, 24.157], [3.915, 9.386, 20.437], [9.103, 0.739, 22.273], [8.49, 7.61, 19.053], [6.563, 7.604, 22.154], [3.85, 4.222, 22.204], [1.049, 4.154, 16.241], [0.296, 7.642, 25.973], [5.008, 4.298, 20.321], [5.55, 0.644, 25.971], [9.362, 7.639, 24.445], [5.543, 4.144, 25.977], [7.833, 9.358, 21.838], [4.116, 0.646, 24.445], [2.735, 7.641, 25.916], [6.694, 5.893, 25.549], [5.232, 2.397, 24.156], [7.712, 2.323, 21.882], [5.224, 5.896, 24.162], [2.458, 9.456, 21.836], [2.705, 9.392, 23.96], [2.456, 5.929, 21.826], [10.242, 7.398, 20.37], [2.281, 1.987, 17.872], [1.447, 9.389, 25.541], [4.432, 3.788, 18.329], [7.957, 9.392, 23.961], [2.566, 2.43, 21.854], [0.293, 4.14, 25.975], [9.367, 0.64, 24.443], [6.697, 9.393, 25.543], [3.835, 0.649, 22.285], [5.282, 7.85, 18.54], [1.443, 5.888, 25.545], [9.066, 4.063, 22.352], [5.158, 0.528, 20.599], [9.942, 4.524, 16.558], [8.692, 10.017, 16.925], [10.096, 9.193, 16.574], [9.104, 5.645, 20.392], [6.564, 4.085, 21.648], [9.181, 4.895, 11.971], [4.773, 0.835, 18.454], [9.459, 9.416, 20.582], [1.705, 7.63, 15.445], [8.981, 4.119, 15.244], [6.547, 0.659, 22.142], [1.309, 7.788, 21.712], [2.499, 9.263, 17.754], [9.007, 0.625, 18.298], [4.27, 2.169, 16.071], [9.815, 6.177, 16.873], [8.634, 6.135, 12.059], [7.794, 2.62, 18.595], [7.311, 6.19, 12.356], [4.344, 8.194, 15.808], [7.345, 8.843, 17.144], [7.112, 2.112, 17.17], [3.082, 6.378, 17.427], [2.906, 7.831, 16.597], [1.571, 9.117, 18.774], [6.486, 6.253, 20.006], [9.107, 2.433, 20.292], [6.942, 7.299, 18.3], [1.085, 5.709, 20.296], [6.464, 9.374, 20.335], [6.895, 4.047, 18.968], [3.937, 2.195, 17.703]]}, "structure_after_r2SCAN": {"cell_angstrom": [10.5, 10.5, 31.0], "elements": "O Si O O Si O O O O O O O Si Si O O Si Si O O Si O O O O O O Si Si O Si Si O Si Si Si O Si O O O Si Si O O O O O Si Si O O Si Si O O O O O O Si O O O O Si O O O O Si O O O O Hf O O Hf O O O O O O O Hf O O O O O O Hf O O O O Hf O O O Hf Hf O O Hf Hf O O O O O O O O Hf O Hf O Hf Hf O Hf O Hf O Hf O Hf Hf O Hf O O Hf O Hf Hf O O Hf O Hf Tc Tc O O O O O O O O O O O O O O B Tc O O O O O Tc B O O Tc O O O Tc", "tags": "11101010001001110000010010011111101100010101111100010010000101001011001012222211221111222121212211221211112221111112122212222121211121212221121111111111111111111111111111111111", "positions_angstrom": [[2.223, 5.228, 9.996], [1.967, 8.146, 11.7], [9.698, 2.229, 11.278], [10.174, 3.996, 5.022], [5.803, 1.383, 11.604], [6.128, 1.006, 5.5], [5.638, 1.429, 9.991], [4.032, 7.667, 8.123], [0.287, 7.834, 7.338], [8.171, 8.088, 7.687], [5.319, -0.038, 12.228], [9.475, 1.37, 5.413], [5.433, 10.312, 6.394], [2.705, 3.915, 9.119], [9.883, 8.524, 9.643], [8.887, 10.097, 11.414], [9.619, 8.668, 8.087], [2.504, 10.096, 6.656], [2.319, 4.42, 5.4], [2.261, 8.677, 5.853], [0.765, 8.012, 5.793], [6.957, 6.962, 9.793], [1.303, 0.606, 6.282], [10.314, 9.224, 5.182], [9.358, 7.301, 11.822], [5.412, 8.695, 6.076], [7.575, 3.194, 5.324], [2.057, 5.188, 11.626], [4.599, 9.149, 11.636], [3.834, 3.295, 10.104], [6.244, 6.517, 11.189], [8.554, 1.125, 10.968], [10.169, 4.189, 9.631], [4.936, 7.294, 6.819], [4.513, 3.93, 11.418], [10.054, 3.798, 11.192], [6.409, 2.52, 7.626], [6.594, 1.3, 8.687], [6.242, 6.45, 7.266], [1.493, 2.887, 8.856], [8.523, 5.543, 8.246], [9.756, 8.752, 11.221], [10.264, 0.127, 6.067], [8.071, 1.181, 9.399], [0.938, 4.07, 11.966], [3.191, 8.927, 12.405], [5.558, 5.079, 10.948], [5.317, 7.709, 11.735], [9.132, 2.937, 5.73], [0.816, 5.0, 5.654], [6.099, 10.469, 7.877], [2.275, 7.986, 10.111], [6.217, 2.586, 6.001], [9.75, 4.507, 8.119], [1.701, 6.639, 12.222], [9.269, 3.171, 7.334], [0.504, 5.069, 7.252], [4.152, 6.164, 5.942], [0.719, 6.55, 5.09], [4.391, 9.436, 10.059], [3.755, 4.588, 6.173], [3.42, 4.692, 12.336], [2.544, 9.824, 8.248], [3.454, 4.271, 7.737], [0.672, 9.069, 11.914], [7.463, 6.754, 8.259], [5.089, 2.677, 12.252], [7.359, 1.551, 11.957], [3.888, 0.28, 6.253], [4.923, 3.544, 5.674], [3.306, 8.711, 9.112], [9.679, 10.195, 7.53], [1.067, 2.344, 19.858], [2.713, 2.284, 23.456], [10.488, 2.276, 23.65], [4.117, 7.526, 23.946], [2.746, 0.527, 25.406], [7.997, 0.528, 25.407], [10.5, 4.026, 20.303], [0.974, 7.905, 18.325], [10.481, 5.772, 23.655], [7.991, 4.027, 25.421], [1.368, 4.034, 21.758], [3.967, 2.219, 19.965], [4.127, 5.784, 19.875], [9.448, 3.529, 17.543], [9.364, 4.023, 23.946], [2.741, 4.024, 25.416], [0.307, 0.521, 25.465], [6.545, 2.037, 19.565], [2.705, 5.77, 23.458], [8.705, 0.529, 15.188], [7.955, 5.77, 23.46], [7.772, 5.827, 21.322], [7.964, 2.286, 23.46], [10.488, 9.271, 23.647], [7.089, 6.23, 16.539], [3.828, 7.506, 21.811], [1.455, 2.275, 25.038], [7.994, 7.524, 25.411], [1.284, 0.493, 21.598], [5.553, 7.53, 25.476], [5.162, 7.611, 20.168], [10.413, 0.597, 20.056], [1.518, 9.962, 19.333], [9.104, 7.444, 21.754], [4.117, 4.027, 23.945], [6.706, 2.278, 25.043], [5.234, 9.275, 23.654], [3.956, 9.253, 19.942], [9.107, 0.659, 21.734], [8.732, 7.474, 18.303], [6.57, 7.512, 21.644], [3.873, 4.029, 21.705], [1.151, 3.792, 15.688], [0.303, 7.524, 25.47], [5.039, 3.946, 19.827], [5.557, 0.527, 25.468], [9.369, 7.522, 23.943], [5.55, 4.027, 25.474], [7.851, 9.262, 21.337], [4.123, 0.529, 23.942], [2.742, 7.524, 25.413], [6.701, 5.776, 25.046], [5.238, 2.279, 23.653], [7.68, 2.268, 21.401], [5.231, 5.778, 23.659], [2.48, 9.335, 21.333], [2.712, 9.274, 23.457], [2.568, 5.78, 21.296], [10.344, 7.309, 19.856], [2.319, 1.76, 17.36], [1.454, 9.271, 25.038], [4.489, 3.544, 17.795], [7.964, 9.274, 23.458], [2.492, 2.267, 21.371], [0.3, 4.022, 25.472], [9.374, 0.523, 23.94], [6.704, 9.276, 25.04], [3.855, 0.514, 21.797], [5.371, 7.803, 17.973], [1.45, 5.771, 25.042], [9.091, 3.966, 21.847], [5.172, 0.417, 20.102], [10.084, 4.325, 15.971], [8.878, 10.081, 16.545], [10.144, 9.055, 16.248], [9.185, 5.596, 19.903], [6.584, 4.1, 21.174], [9.021, 4.882, 11.804], [4.853, 0.66, 17.974], [9.473, 9.27, 20.079], [1.801, 8.014, 14.782], [9.094, 3.892, 14.689], [6.575, 0.555, 21.625], [1.362, 7.649, 21.233], [2.562, 9.306, 17.267], [9.302, 0.586, 17.961], [4.3, 1.89, 15.534], [10.098, 5.997, 16.148], [8.616, 6.171, 12.005], [7.824, 2.68, 18.18], [7.319, 6.344, 12.377], [4.439, 8.54, 15.222], [7.389, 9.105, 16.785], [7.167, 1.877, 16.878], [3.186, 6.497, 16.575], [3.007, 8.042, 15.943], [1.669, 9.047, 18.288], [6.756, 6.408, 19.41], [9.009, 2.39, 19.79], [7.071, 7.351, 17.758], [1.191, 5.581, 19.788], [6.527, 9.3, 19.804], [6.95, 4.157, 18.398], [3.971, 1.962, 17.164]]}, "run_times": ["melt and quench of 2 cells with the learned potential PET-MAD, 64 runs (176 atoms): 3,810 to 7,221 s each on 4 vCPUs (AMD EPYC).", "r²SCAN relaxation, 127 runs (176 atoms): 197 to 989 s each on 16 vCPUs (AMD EPYC, Intel Xeon).", "HSE06 single point, 3 runs (176 atoms): 1,290 to 1,454 s each on 16 vCPUs (AMD EPYC, Intel Xeon)."]}